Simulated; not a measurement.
{"formula": "YScCTe", "space_group": "P-3m1", "property": "orbital make-up of the electronic states", "method": {"name": "r²SCAN, with Löwdin's projections of the states", "program": "our DFT code", "known_error": "In our tests on 61 crystals, our DFT code and VASP agreed within 0.05 eV on a centre and 1 point on a share nine times in ten, but another choice of orbitals often changes a share by 10 to 60% of itself, and typically moves a centre by 0.1 eV, or by 0.3 for an early metal's d and 0.7 for a metal's p."}, "notes": ["Our DFT code projects the states on free atoms' orbitals, made orthogonal by Löwdin's method, and our own script averages over energy, so counts and shares are approximate.", "A shell's centre is the mean energy of the middle 80% of its filled states, over all its element's atoms, and its marks are the means around their 10% and 90% points. Its count includes its share of the bonds, so a formally empty shell has one too.", "Energies are from the Fermi level, and states are counted down to −17 eV. A shell may have gaps between its marks, so its centre is a mean and needn't be a level. Weight in a distant band can pull a mark far out, and the centre too.", "Densities of states are of both spins, and are converged to about 5%, except beside narrow peaks and in dips. Those at the Fermi level are averaged over about 0.1 eV, so beside a steep edge they take in its tail.", "The rest of the states lies in shells that aren't named, such as most elements' outer s, or in no orbital, as between the atoms. Most metals' empty p shells aren't projected on, so their neighbours' counts and shares take in part of that weight.", "The d shells of Y and Sc are wide enough to take in part of the neighbours' states, so their weight in the filled states and at the Fermi level can be too high.", "These states are calculated without spin–orbit coupling, which would split Te 5p."], "values": {"filled_shells": {"Y 4d": {"electrons_per_atom": 1.9, "centre_eV": null, "lower_mark_eV": null, "upper_mark_eV": -1.2}, "Sc 3d": {"electrons_per_atom": 1.7, "centre_eV": null, "lower_mark_eV": null, "upper_mark_eV": -1.2}, "C 2p": {"electrons_per_atom": 3.5, "centre_eV": -1.81, "lower_mark_eV": -3.0, "upper_mark_eV": -1.2}, "Te 5s": {"electrons_per_atom": 1.7, "centre_eV": -11.61, "lower_mark_eV": -12.4, "upper_mark_eV": -9.9}, "Te 5p": {"electrons_per_atom": 4.6, "centre_eV": -3.21, "lower_mark_eV": null, "upper_mark_eV": -1.1}}, "states_at_the_fermi_level_per_eV_per_atom": 0.14, "mean_states_per_eV_per_atom_in_ranges_from_the_fermi_level": {"−1.5 to 0 eV": 0.47, "−0.3 to 0 eV": 0.099, "0 to 0.3 eV": 0.22, "0 to 1.5 eV": 0.34}, "shares_at_the_fermi_level_percent": {"Y 4d": 47, "Te 5p": 23, "Sc 3d": 21, "C 2p": 7, "the rest": 3}, "states_at_the_fermi_level_per_eV_per_atom_of_its_element": {"Y 4d": 0.25, "Sc 3d": 0.11, "C 2p": 0.037, "Te 5s": 0.001, "Te 5p": 0.12}}, "structure": {"cell": {"a": 3.729, "c": 13.513}, "sites": [["Y", "2d", "1/3", "2/3", 0.0982], ["Sc", "2d", "1/3", "2/3", 0.4138], ["C", "1a", 0, 0, 0], ["C", "1b", 0, 0, 0.5], ["Te", "2d", "1/3", "2/3", 0.7356]], "relaxed_in": "r²SCAN", "starting_structure": "a calculated one from the Open Quantum Materials Database"}, "ground_state": {"method": "r²SCAN", "program": "our DFT code", "energy_above_hull_meV_per_atom": 66, "magnetic_order": "none"}, "notes_on_the_results": {"notes": ["Part of Y 4d lies far down, among the s bands, which pull its lower mark down to −9.3 eV, and can pull its centre too, which comes out at −2.95 eV, so neither is given as a value.", "Part of Sc 3d lies far down, among the s bands, which pull its lower mark down to −7.6 eV, and can pull its centre too, which comes out at −2.52 eV, so neither is given as a value.", "Part of Te 5p lies far down, among the s bands, which pull its lower mark down to −4.8 eV, so that isn't given as a value.", "Within 1.5 eV of the Fermi level the density of states, per eV and atom and averaged over about 0.1 eV, is highest (1.65) at the lower end of that range. Within 1.5 eV of the Fermi level it is lowest (0.085) at −0.25 eV."]}, "run_times": {"this_property": ["Our DFT code, r²SCAN single point with density of states (8 atoms, 363 k-points, 2,000-point k-mesh for the density of states): 23 s on 16 vCPUs (Intel Xeon)."]}}